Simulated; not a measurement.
{"formula": "PdSe", "space_group": "P4_2/mbc", "property": "relaxed structure and ground state", "method": {"name": "vdW-DF-cx", "program": "VASP 6.6.1", "in_general": "The crystal is relaxed with density functional theory in VASP, a plane-wave PAW code, using vdW-DF-cx, a nonlocal van der Waals functional, with spin. DFT starts from a learned potential's guess (PET-MAD or PET-OMat) where that lies near the starting structure, and from the starting structure too where the guess goes far. A few collinear magnetic orders are tried wherever a moment survives, and the relaxation keeps the starting symmetry unless such an order lowers it. All this is at 0 K, for perfectly ordered crystals, without zero-point energy, spin–orbit coupling or a Hubbard U. VASP gives the energies, forces and stresses, and our own optimiser moves the atoms and the cell, with the stress corrected for the finite cutoff."}, "values": {"volume_Å3_per_atom": 19.78, "density_g_per_cm3": 7.78, "formation_energy_eV_per_atom": -0.289, "band_gap_eV": 0.13, "least_direct_gap_eV": 0.29, "magnetic_order": "none"}, "structure": {"cell": {"a": 11.63, "c": 7.02}, "sites": [["Pd", "8g", 0.1128, 0.6128, 0.25], ["Pd", "8h", 0.0464, 0.1286, 0], ["Pd", "8h", 0.2318, 0.3557, 0], ["Se", "8g", 0.4031, 0.9031, 0.25], ["Se", "16i", 0.1089, 0.8226, 0.2248]], "relaxed_in": "vdW-DF-cx", "starting_structure": "a measured one from the Crystallography Open Database", "before_relaxation": {"space_group": "P4_2/mbc", "cell": {"a": 11.565, "c": 6.998}, "sites": [["Pd", "8g", 0.1126, 0.6126, 0.25], ["Pd", "8h", 0.0451, 0.1307, 0], ["Pd", "8h", 0.2318, 0.3578, 0], ["Se", "8g", 0.4033, 0.9033, 0.25], ["Se", "16i", 0.1101, 0.823, 0.2248]]}}, "measured": ["Measured at 153 K: a = 11.565 Å and c = 6.998 Å (Zeitschrift für Kristallographie - New Crystal Structures 216, 485, 2001; COD 8101145). The relaxed volume is 1.4% larger. In the measured cell, the relaxed fractional coordinates put every atom within 0.03 Å of its measured place."], "notes_on_the_results": {"notes": ["Relaxed PdSe: space group P4_2/mbc, 48 atoms in the primitive cell, 19.78 Å³ per atom, 7.78 g/cm³", "Neighbours: Pd1 has 4 Se at 2.45 Å [PdSe₄ square, angles 81 to 93°]. Pd2 has 4 Se (2 at 2.46 and 2 at 2.47 Å) and 1 Pd at 3.18 Å [PdSe₄ square, angles 80 to 103°]. Pd3 has 4 Se (2 at 2.42 and 2 at 2.46 Å) [PdSe₄ square, angles 80 to 93°]. Se1 has 4 Pd (2 at 2.42 and 2 at 2.45 Å). Se2 has 4 Pd (1 at 2.45, 2 at 2.46 and 1 at 2.47 Å).", "Formation energy: −0.289 eV per atom, from fcc Pd (space group Fm-3m) and trigonal Se (space group P3_121).", "Magnetism: no moments survive from a start with parallel spins.", "Band gap (vdW-DF-cx): 0.13 eV, indirect, from Γ to a point near k = (0.42, 0, 0.5). The least direct gap is 0.29 eV, at a point near k = (0, 0, 0.4). Here k is in the reciprocal axes of the conventional cell."]}, "run_times": {"this_calculation": ["The learned potential PET-MAD, first guess at the structure, which DFT may not use (48 atoms): 14 s on 4 vCPUs (AMD EPYC).", "VASP, vdW-DF-cx single point, 3 runs (48 atoms): from 6.5 min (24 k-points) to 23 min (32 k-points) on 32 vCPUs (AMD EPYC), summing to 40 min.", "The learned potential PET-OMat, finite-difference Hessian to precondition DFT's relaxation (48 atoms): 13 s on 4 vCPUs (Intel Xeon).", "VASP, vdW-DF-cx relaxation (48 atoms, 12 k-points, 3 steps): 21 min on 32 vCPUs (AMD EPYC).", "VASP, vdW-DF-cx single point with band energies (48 atoms, 24 k-points, bands at 58 k-points): 30 min on 32 vCPUs (AMD EPYC).", "Together these used 49 vCPU-hours."]}}